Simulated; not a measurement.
{"formula": "Sr6PdAg2", "space_group": "P2_1/c", "property": "plasma frequency and Fermi velocity", "method": {"name": "r²SCAN", "program": "The DFT code and BoltzTraP2 26.3.1", "known_error": "In our tests on 28 metals, its plasma frequencies missed the measured ones by 13% in the median and were mostly too high, most of all in the magnets Fe and FeSn, at 1.7 and 2.6 times the measured."}, "notes": ["BoltzTraP2 interpolated the bands from 4510 irreducible k-points. The sums over the Fermi surface are at 300 K, without spin–orbit coupling. The plasma frequency is Drude's, unscreened. All electrons are taken to have one mean free path λ, which isn't calculated. Correlations that make electrons heavier are left out."], "values": {"plasma_frequency_eV": 1.82, "rms_fermi_velocity_1e5_m_per_s": 2.75, "resistivity_times_mean_free_path_1e-16_ohm_m2": 44.2, "lowest_plasma_frequency_eV": 1.75, "highest_plasma_frequency_eV": 1.88, "resistivity_times_mean_free_path_along_best_axis_1e-16_ohm_m2": 42.2, "resistivity_times_mean_free_path_along_worst_axis_1e-16_ohm_m2": 48.3}, "structure": {"cell": {"a": 7.522, "b": 8.456, "c": 13.404, "beta": 124.03}, "sites": [["Sr", "4e", 0.0975, 0.1847, 0.4347], ["Sr", "4e", 0.2631, 0.6721, 0.4336], ["Sr", "4e", 0.3945, 0.0407, 0.2482], ["Pd", "2a", 0, 0, 0], ["Ag", "4e", 0.1957, 0.1147, 0.7461]], "relaxed_in": "r²SCAN", "starting_structure": "a calculated one from the Alexandria database"}, "ground_state": {"method": "r²SCAN", "program": "dft", "energy_above_hull_meV_per_atom": 25, "magnetic_order": "none"}, "notes_on_the_results": {"notes": ["The plasma frequency is 1.88 eV along b, 1.84 at 22° from the normal to the bc plane and 1.75 at 3° from [10−1], with a root mean square of 1.82. On their own k-mesh, these sums have 0.66 states per eV and atom at the Fermi level.", "The resistivity times λ is 42.2 × 10⁻¹⁶ Ω m² along b, 42.7 at 24° from the normal to the bc plane and 48.3 at 5° from [10−1], with a harmonic mean of 44.2."]}, "run_times": {"this_property": ["r²SCAN single point with band energies, 17 runs (18 atoms, 72 k-points): from 28 s (bands at 95 k-points) to 3.7 min (bands at 751 k-points) on 16 vCPUs, summing to 29 min.", "BoltzTraP2, band interpolation and Boltzmann transport, 5 runs (18 atoms, 10 bands): from 3 s (39 irreducible k-points) to 10 s (1,640 irreducible k-points) on 4 vCPUs (AMD EPYC), summing to 23 s.", "BoltzTraP2, band interpolation and Boltzmann transport (18 atoms, 10 bands, 4,510 irreducible k-points): 60 s on 32 vCPUs (AMD EPYC).", "Together these used 8.3 vCPU-hours."]}}